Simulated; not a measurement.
{"formula": "VBe12", "space_group": "I4/mmm", "property": "relaxed structure and formation energy", "method": {"name": "r²SCAN", "program": "dft", "known_error": "On magnetic metals in our tests, it missed measured formation enthalpies by 0.08 eV per atom and volumes by 2% on average. Its competing phases and elements may have used one too. Put on one zero, their energies agreed within 0.13 meV per atom in nine of ten, but about one magnetic run in fifty ended in another state."}, "notes": ["A learned potential took the relaxation's first steps, and DFT finished it. No distortion of lower symmetry was looked for, except any that an order of spins or orbitals brings, so the crystal may be unstable against one.", "The hull is built from a list of measured and predicted phases of these elements, in the same method. Most of those were relaxed by a learned potential and then loosely by DFT, which in a few left the potential's cell as it was.", "In our tests the cohesive energies of 22 transition metals missed by 0.4 eV per atom on average, and a compound carries its elements' errors in proportion.", "The states at the Fermi level are averaged over about 0.1 eV.", "A label such as Be1 counts that element's sites, in the structure's order.", "The formation energy is relative to bcc V and hcp Be.", "Our list of phases has no other structure of this formula, so none was compared.", "r²SCAN can give a metal moments that are too large, or that the real one lacks, and can choose the wrong order."], "values": {"formation_energy_eV_per_atom": -0.114, "energy_above_hull_meV_per_atom": 0, "cohesive_energy_eV_per_atom": 3.98, "band_gap_eV": 0.0, "states_at_fermi_level_per_eV_per_atom": 0.14, "unenhanced_sommerfeld_coefficient_mJ_per_K2_per_mol_of_atoms": 0.33, "density_g_per_cm3": 2.45, "volume_Å3_per_atom": 8.28, "magnetic_order": "antiferromagnetic", "kind_of_order_is_decided_in_this_method": true, "net_moment_μB_per_formula_unit": 0.0, "dimensions_of_bonding": 3, "is_polar": false, "nearest_neighbours_Å": {"Be–Be": 2.07, "V–Be": 2.52}, "neighbours": {"V": "20 Be (4 at 2.52, 8 at 2.57 and 8 at 2.75 Å)", "Be1": "10 Be (2 at 2.07, 4 at 2.10 and 4 at 2.20 Å) and 2 V at 2.75 Å [icosahedron]", "Be2": "13 Be at 2.18 to 2.58 Å and 1 V at 2.52 Å", "Be3": "10 Be at 2.10 to 2.35 Å and 2 V at 2.57 Å [distorted icosahedron]"}, "lowest_mixture_of_other_formulas": [{"formula": "V2Be17", "space_group": "R-3m", "share_of_atoms": 0.731, "formation_energy_eV_per_atom": -0.137, "structure_is_by_analogy": true}, {"formula": "Be", "share_of_atoms": 0.269}], "energy_above_that_mixture_meV_per_atom": -13}, "measured": ["Measured: Sommerfeld coefficient 0.106 mJ/(K²·mol of atoms).", "Measured: band gap 0 eV (a metal, no gap).", "Measured: density 2.367 g/cm³ (X-ray density).", "Measured: density 2.35 g/cm³."], "structure": {"cell": {"a": 7.213, "c": 4.139}, "sites": [["V", "2a", 0, 0, 0], ["Be", "8f", 0.25, 0.25, 0.25], ["Be", "8i", 0.3488, 0, 0], ["Be", "8j", 0.2884, 0.5, 0]], "relaxed_in": "r²SCAN", "before_relaxation": {"source": "a calculated one from the Materials Project", "space_group": "I4/mmm", "cell": {"a": 7.22, "c": 4.145}, "sites": [["V", "2a", 0, 0, 0], ["Be", "8f", 0.25, 0.25, 0.25], ["Be", "8i", 0.3485, 0, 0], ["Be", "8j", 0.2878, 0.5, 0]]}}, "notes_on_the_results": {"notes": ["The relaxed crystal is itself among the listed phases, one from the Materials Project, and the Materials Project or the COD lists a sample in its space group."]}, "run_times": {"relaxation_and_ground_state": ["r²SCAN single point, 5 runs (13 atoms): from 5 s (320 k-points, light settings) to 8 s (320 k-points, spin-polarised, light settings) on 4 vCPUs (AMD EPYC), summing to 33 s.", "r²SCAN single point, 7 runs (spin-polarised): from 4 s (13 atoms, 864 k-points) to 10 s (26 atoms, 180 k-points, light settings) on 16 vCPUs (AMD EPYC), summing to 51 s.", "r²SCAN relaxation, 2 runs (13 atoms, spin-polarised): 5 s (864 k-points, 4 steps) and 10 s (360 k-points, 6 steps) on 16 vCPUs (AMD EPYC).", "r²SCAN single point (26 atoms, 400 k-points, spin-polarised): 18 s on 16 vCPUs (AMD EPYC).", "r²SCAN single point with band energies (26 atoms, 400 k-points, bands at 128 k-points, spin-polarised): 17 s on 16 vCPUs (AMD EPYC).", "Together these used 29 vCPU-minutes."]}}